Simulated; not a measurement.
{"property": "hyperfine couplings of a paramagnetic defect, as ESR and ENDOR would see them", "host": "3C-SiC", "formula": "SiC", "defect": "Ag on a site of Si", "symbol": "Ag_Si", "charge": 1, "spin_S": "1", "method": "Every coupling is calculated by DFT, and not measured, in the plane-wave PAW program VASP 6.6.1 (a patched build), with the tensors as in Szász, Hornos, Marsman and Gali (Phys. Rev. B 88, 075202). Each is under its method's name: the screened hybrid HSE06; DD-PBE0, an unscreened hybrid with a share of 1/ε∞ = 0.153 of exact exchange (with ε∞ from r²SCAN in our DFT code); the meta-GGA r²SCAN; or the GGA PBEsol. With less exact exchange a trapped carrier tends to spread further. The cell has 216 sites, on r²SCAN's lattice from our DFT code, with the Γ point alone, a cutoff of 400 eV and the PAW files Ag_sv_GW, C and Si_GW. The starting structure and the spin came from an earlier search over sites, shapes and spins, in r²SCAN and HSE06 in our DFT code. HSE06 relaxed it at that spin, aiming at forces under 0.05 eV/Å. Each method was then made self-consistent at that one structure and spin, from HSE06's orbitals. The contact term includes VASP's perturbative term for the core's polarisation at Ag and C, which VASP finds with a GGA's potential in every method. It leaves out the frozen core's polarisation at Si. No zero-field splitting is given, since this method can't give one for spins on heavier atoms or on separate anions. The calculation is scalar-relativistic, with no spin–orbit coupling, and so has no g shift and no orbital term. It has no vibrations either. Nuclear spins, moments and abundances are from EasySpin's table, after Stone (IAEA INDC(NDS)-0658 and 0650).", "lab_check": "For transition-metal guests' own nuclei, the method missed its check against 28 measured couplings: HSE06's median error in a coupling's size was 39%, with 8 within 30%. DD-PBE0's was 39%, r²SCAN's 51% and PBEsol's 48%. Even the 16 d³ and d⁵ ions of V to Fe, which have little orbital moment, were all too small in size in HSE06, by 30 to 57%. The 5 d⁷ and d⁸ ions of Co, Ni and Cu, whose orbital term is left out, were all too large, by 15 to 216%. For nuclei other than transition-metal guests' own, the method passed its check against 73 measured couplings of 45 centres: HSE06's median error in a coupling's size was 7%, with 65 within 30%. DD-PBE0's was 7%, r²SCAN's 10% and PBEsol's 19%. HSE06's median error in 16 measured quadrupole couplings' sizes was 8%, and 58 of 71 centres had the point group of their source's model. Signs weren't checked, and many of the measured values were read from abstracts or from others' tables. Another 8 measured centres have no finished calculation.", "known_error": "In tests in HSE06 on a few centres, the largest coupling of the atom with the most spin changed by up to 7% in a cell twice as large (5 centres, in SiC, AlN, Si₃N₄ and HfO₂), by up to 3% with a higher cutoff and finer grids (9 centres), and by under 1% when relaxed further (10). In the first two of those tests, weaker couplings changed by up to 11% and 6%. All of those were at the Γ point. For five more centres in smaller cells of InGaZnO₄, In₂O₃ and ZnO, three of them at a mean-value point, the higher cutoff and finer grids changed none by over 4%. In narrower gaps the spin reaches further, and the errors are larger: for Se⁺ in Si, in PBEsol, 512 sites on a mesh changed the nearest Si's coupling by about 20%, and a weaker one by over a factor of two. Each PAW file was tested on a few small radicals or free ions, against all-electron X2C in PySCF in the same functional, with the coupling's operator by our own code. Each isotope below has VASP's error in a for the worst test with s-like spin, and for the worst with pure p or d spin, whose a comes from polarisation alone, where there was such a test. Those errors are percentages of the all-electron HSE06 value, and a positive one lies on the side away from zero. With p or d spin, much of r²SCAN's and PBEsol's difference from HSE06 in a is this error in the core's treatment, so b and the atoms' spins compare the functionals more fairly. The field gradients weren't tested in that way. Quadrupole couplings of B, Zn, Ga, Ge and In may be somewhat off. Searching 47 defects again, with three times the random moves, found a state that was over 0.1 eV lower at 5 of their 154 stable charges (3%), all in oxides.", "definitions": "Couplings are for H = S·A·I, with the state's whole spin S, and include the sign of the isotope's magnetic moment. The isotropic part a is the contact term. The axial part b is half of the dipolar principal value of largest size, so an axial tensor has a + 2b along its axis and a − b across it. At g = 2, 28.0 MHz splits a line by 1 mT. Vzz is the electric field gradient's principal value of largest size, and η is |Vxx − Vyy|/|Vzz|. In the methods other than HSE06, b and Vzz are from the principal values whose axes lie nearest to HSE06's. An atom's spin is the net spin, in electrons, of all the space that is nearer to it than to any other atom, so a vacancy's is shared among its neighbours. The parts by angular momentum are those within its PAW sphere, which misses much of a diffuse orbital and can take in some of a neighbour's. Places are in Å from the defect's middle. They and the axes are in the Cartesian frame of the primitive cell below. A small v is a vacancy.", "notes": ["Spin lies in the d shell of Ag. Except in high-spin d⁵ and octahedral d³, the missing orbital term can change its couplings by up to a factor of three, or even their sign.", "No mesh was run in this host to show the one k-point's error. In most centres in 4H-SiC a mesh moves some shell's coupling by over a tenth in PBEsol, so some here are probably as rough."], "structure_in_HSE06": {"in_words": "One Ag lies on a 4-fold site of Si, with 4 C at 2.13 to 2.14 Å.", "atoms_as_element_x_y_z_spin": ["Ag 0.00 0.00 0.00 0.28", "C 1.23 -1.23 -1.23 -0.05", "C 1.27 1.21 1.21 0.42", "C -1.22 1.21 -1.27 0.42", "C -1.22 -1.27 1.22 0.42"]}, "spin_on_all_atoms_by_element": {"HSE06": {"Ag": 0.28, "C": 1.61, "Si": 0.11}, "DD-PBE0": {"Ag": 0.28, "C": 1.59, "Si": 0.13}, "r²SCAN": {"Ag": 0.28, "C": 1.61, "Si": 0.1}, "PBEsol": {"Ag": 0.28, "C": 1.53, "Si": 0.19}}, "isotopes": {"¹⁰⁷Ag": {"I": "1/2", "γ/2π_MHz/T": -1.731, "natural_abundance_percent": 51.839, "tests_on_radicals": {"with pure d spin": {"all_electron_a_in_HSE06_MHz": 108, "VASP's_error_percent": {"HSE06": 2}}, "with s-like spin": {"all_electron_a_in_HSE06_MHz": -1759, "VASP's_error_percent": {"HSE06": 1, "r²SCAN": 1, "PBEsol": 0}}, "VASP's_error_in_b_in_HSE06_percent": 1}}, "¹³C": {"I": "1/2", "γ/2π_MHz/T": 10.708, "natural_abundance_percent": 1.07, "tests_on_radicals": {"with s-like spin": {"all_electron_a_in_HSE06_MHz": 288, "VASP's_error_percent": {"HSE06": 1, "r²SCAN": 9, "PBEsol": 5}}, "with pure p spin": {"all_electron_a_in_HSE06_MHz": 83.2, "VASP's_error_percent": {"HSE06": 5, "r²SCAN": 40, "PBEsol": 19}}, "VASP's_error_in_b_in_HSE06_percent": 3}}, "²⁹Si": {"I": "1/2", "γ/2π_MHz/T": -8.465, "natural_abundance_percent": 4.6832, "tests_on_radicals": {"with s-like spin": {"all_electron_a_in_HSE06_MHz": -416, "VASP's_error_percent": {"HSE06": 1, "r²SCAN": -5, "PBEsol": 2}}, "with pure p spin": {"all_electron_a_in_HSE06_MHz": -145, "VASP's_error_percent": {"HSE06": 3, "r²SCAN": -15, "PBEsol": 8}}, "VASP's_error_in_b_in_HSE06_percent": -1}}}, "about_the_shells": "No symmetry was imposed on the runs. The approximate point group has those of the crystal's operations that keep the nearby atoms within 0.07 Å (0.2 Å in a flexible network, if its bonds match), and the main spins and their couplings within 15%, in HSE06 or on a mesh if one was run. Spins and tensors are averaged over it, since the supercell and its k-point often have less symmetry than the defect. Where they split like nuclei by more than that, the group found is too low. A shell is the nuclei of one element that lie about as far from the defect's middle and whose principal values match within about 5% of the largest, by symmetry or by chance. Its values are their mean, and its place, neighbours and axis are those of one of them. Only the defect's own atoms, those with the most spin and the most strongly coupled are given, and none that lies nearly as close to the defect's image in the next cell. The values are for one frozen structure, whose spin can be gathered on fewer atoms than ESR finds. A real centre that hops or tunnels between like distortions shows their average, and one on another of the host's sites may differ.", "approximate_point_group": "C3v", "shells": [{"nucleus": "¹⁰⁷Ag", "count": 1, "role": "the defect's own", "place_Å": "0.00 0.00 0.00", "from_the_nearest_atom_with_the_most_spin_Å": 2.13, "neighbours": "4 C at 2.13 to 2.14 Å", "spin_on_each_atom": {"HSE06": 0.277, "DD-PBE0": 0.283, "r²SCAN": 0.281, "PBEsol": 0.284}, "spin_in_its_sphere_in_HSE06": {"s": -0.007, "p": 0.056, "d": 0.134, "f": 0.002}, "isotropic_a_MHz": {"DD-PBE0": 34.3, "r²SCAN": 38.6}, "core's_part_of_a_in_HSE06_MHz": 3.83, "axial_b_MHz": {"HSE06": 12.5, "DD-PBE0": 11.7, "r²SCAN": 11.2, "PBEsol": 9.75}, "principal_values_in_HSE06_MHz": [64.4, 26.8, 26.8], "axis_of_b_in_HSE06": "-0.58 0.58 0.58"}, {"nucleus": "¹³C", "count": 3, "role": "the one with the most spin in HSE06", "place_Å": "1.27 1.21 1.21", "neighbours": "3 Si at 1.85 to 1.88 Å and 1 Ag at 2.13 Å", "spin_on_each_atom": {"HSE06": 0.417, "DD-PBE0": 0.39, "r²SCAN": 0.392, "PBEsol": 0.326}, "spin_in_its_sphere_in_HSE06": {"s": 0.013, "p": 0.225}, "isotropic_a_MHz": {"DD-PBE0": 17.0, "r²SCAN": 31.8}, "core's_part_of_a_in_HSE06_MHz": -23.4, "axial_b_MHz": {"HSE06": 19.0, "r²SCAN": 18.6, "PBEsol": 14.4}, "principal_values_in_HSE06_MHz": [58.0, 2.21, -0.35], "axis_of_b_in_HSE06": "0.61 0.56 0.56"}, {"nucleus": "¹³C", "count": 6, "place_Å": "3.31 1.08 3.28", "from_the_nearest_atom_with_the_most_spin_Å": 2.91, "neighbours": "4 Si at 1.88 to 1.89 Å", "spin_on_each_atom": {"HSE06": 0.04, "DD-PBE0": 0.041, "r²SCAN": 0.042, "PBEsol": 0.043}, "spin_in_its_sphere_in_HSE06": {"s": 0.003, "p": 0.024}, "isotropic_a_MHz": {"DD-PBE0": 6.6, "r²SCAN": 8.34}, "core's_part_of_a_in_HSE06_MHz": -2.35, "axial_b_MHz": {"HSE06": 2.28, "DD-PBE0": 2.31, "r²SCAN": 2.4, "PBEsol": 2.33}, "principal_values_in_HSE06_MHz": [11.5, 4.7, 4.64], "axis_of_b_in_HSE06": "0.68 0.29 0.68"}, {"nucleus": "²⁹Si", "count": 3, "place_Å": "0.00 2.19 2.19", "from_the_nearest_atom_with_the_most_spin_Å": 1.88, "neighbours": "4 C at 1.88 to 1.89 Å", "spin_on_each_atom": {"HSE06": 0.003, "DD-PBE0": 0.003, "r²SCAN": 0.001, "PBEsol": 0.005}, "spin_in_its_sphere_in_HSE06": {"s": -0.002, "p": -0.005, "d": 0.007}, "isotropic_a_MHz": {"DD-PBE0": 8.82, "r²SCAN": 9.1}, "axial_b_MHz": {"HSE06": 0.15, "DD-PBE0": 0.13, "r²SCAN": 0.21, "PBEsol": 0.11}, "principal_values_in_HSE06_MHz": [10.4, 10.0, 9.96], "axis_of_b_in_HSE06": "1.00 0.01 0.01"}, {"nucleus": "²⁹Si", "count": 6, "place_Å": "-2.21 -2.23 -0.02", "from_the_nearest_atom_with_the_most_spin_Å": 1.85, "neighbours": "4 C at 1.85 to 1.88 Å", "spin_on_each_atom": {"HSE06": 0.011, "DD-PBE0": 0.012, "r²SCAN": 0.009, "PBEsol": 0.016}, "spin_in_its_sphere_in_HSE06": {"s": -0.002, "p": -0.004, "d": 0.01}, "isotropic_a_MHz": {"DD-PBE0": 7.8, "r²SCAN": 8.2}, "axial_b_MHz": {"HSE06": -0.35, "DD-PBE0": -0.39, "r²SCAN": -0.36, "PBEsol": -0.42}, "principal_values_in_HSE06_MHz": [9.79, 9.36, 8.51], "axis_of_b_in_HSE06": "0.46 0.65 0.60"}, {"nucleus": "¹³C", "count": 1, "place_Å": "1.23 -1.23 -1.23", "from_the_nearest_atom_with_the_most_spin_Å": 3.45, "neighbours": "3 Si at 1.88 Å and 1 Ag at 2.13 Å", "spin_on_each_atom": {"HSE06": -0.046, "DD-PBE0": -0.013, "r²SCAN": 0.0, "PBEsol": 0.04}, "spin_in_its_sphere_in_HSE06": {"s": -0.001, "p": -0.024}, "isotropic_a_MHz": {"DD-PBE0": -1.14, "r²SCAN": -0.36, "PBEsol": -0.05}, "core's_part_of_a_in_HSE06_MHz": 2.3, "axial_b_MHz": {"HSE06": -3.91, "DD-PBE0": -2.6, "r²SCAN": -2.08, "PBEsol": -0.51}, "principal_values_in_HSE06_MHz": [2.51, 2.51], "axis_of_b_in_HSE06": "0.58 -0.58 -0.58"}, {"nucleus": "¹³C", "count": 3, "place_Å": "1.11 3.27 3.27", "from_the_nearest_atom_with_the_most_spin_Å": 2.92, "neighbours": "4 Si at 1.89 Å", "spin_on_each_atom": {"HSE06": 0.03, "DD-PBE0": 0.029, "r²SCAN": 0.029, "PBEsol": 0.027}, "spin_in_its_sphere_in_HSE06": {"s": 0.002, "p": 0.018}, "isotropic_a_MHz": {"DD-PBE0": 4.1, "r²SCAN": 5.18}, "core's_part_of_a_in_HSE06_MHz": -1.76, "axial_b_MHz": {"HSE06": 1.76, "DD-PBE0": 1.68, "r²SCAN": 1.7, "PBEsol": 1.55}, "principal_values_in_HSE06_MHz": [8.14, 2.9, 2.85], "axis_of_b_in_HSE06": "0.31 0.67 0.67"}, {"nucleus": "²⁹Si", "count": 3, "place_Å": "2.22 0.03 -2.22", "from_the_nearest_atom_with_the_most_spin_Å": 3.76, "neighbours": "4 C at 1.87 to 1.89 Å", "spin_on_each_atom": {"HSE06": 0.003, "DD-PBE0": 0.004, "r²SCAN": 0.004, "PBEsol": 0.006}, "spin_in_its_sphere_in_HSE06": {"s": 0.001, "p": 0.002, "d": -0.001}, "isotropic_a_MHz": {"DD-PBE0": -2.85, "r²SCAN": -2.76}, "axial_b_MHz": {"HSE06": -0.27, "DD-PBE0": -0.31, "r²SCAN": -0.3, "PBEsol": -0.37}, "principal_values_in_HSE06_MHz": [-4.13, -3.44, -3.2], "axis_of_b_in_HSE06": "0.59 0.54 -0.59"}], "agreement_between_methods": {"about": "Each is against HSE06. The overlap is 1 − Σ|s − s′|/Σ(|s| + |s′|) over all atoms, and is 1 where their spins are the same. The counts and the mean are over the shells above that have a principal value of 5 MHz or more in HSE06, and the mean is of the changes' sizes, in the principal value whose axis lies nearest to that of HSE06's largest.", "DD-PBE0": {"overlap_of_the_atoms'_spins": 0.96, "shells_with_the_same_sign_of_a": "7 of 7", "same_strongest_shell": true, "mean_change_in_the_largest_principal_value_percent": 13}, "r²SCAN": {"overlap_of_the_atoms'_spins": 0.95, "shells_with_the_same_sign_of_a": "7 of 7", "same_strongest_shell": false, "mean_change_in_the_largest_principal_value_percent": 16}, "PBEsol": {"overlap_of_the_atoms'_spins": 0.87, "shells_with_the_same_sign_of_a": "7 of 7", "same_strongest_shell": false, "mean_change_in_the_largest_principal_value_percent": 39}}, "host_crystal": {"space_group": "F-43m", "primitive_cell_Å": ["2.1783 -2.1783 0.0000", "-2.1783 0.0000 -2.1783", "2.1783 2.1783 0.0000"], "supercell_matrix": [[-3, 0, 3], [-3, 0, -3], [-3, -6, -3]], "nearest_image_Å": 13.1}, "run_times": ["a rough start in PBEsol or PBEsol+U, an HSE06 relaxation, and the couplings in HSE06 and then in the three other methods, in VASP (216 atoms): 7,528 s on 16 vCPUs (AMD EPYC)."]}